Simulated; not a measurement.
{"formula": "Ag3MnBr2F6", "space_group": "C2/m", "property": "orbital make-up of the electronic states", "method": {"name": "r²SCAN+U (U = 1.7 eV on Mn), with Löwdin's projections of the states", "program": "our DFT code", "known_error": "In our tests on eleven compounds of Cr to Ni, VASP's U, which acts on other orbitals than our DFT code's, gave the d states 1 to 9 points more of the valence edge, in one made the lowest empty state another band's, and moved the d states' centre up by up to 0.4 eV and the anion's p down by up to 0.6 in the five where those were compared, while another choice of orbitals often changes a share by 10 to 60% of itself."}, "notes": ["Our DFT code projects the states on free atoms' orbitals, made orthogonal by Löwdin's method, and our own script averages over energy, so counts and shares are approximate.", "A shell's centre is the mean energy of the middle 80% of its filled states, over all its element's atoms, and its marks are the means around their 10% and 90% points. Its count includes its share of the bonds, so a formally empty shell has one too.", "What a shell has below the lowest energy that is counted, as in the 2s bands of N, O and F, is left out, so its count can be short.", "Energies are from the Fermi level, and states are counted down to −12 eV. A shell may have gaps between its marks, so its centre is a mean and needn't be a level. Weight in a distant band can pull a mark far out, and the centre too.", "The U lowers the filled states of the shell that it acts on and raises the empty ones, so these figures depend on its size.", "Densities of states are of both spins, and are converged to about 5%, except beside narrow peaks and in dips. Those at the Fermi level are averaged over about 0.1 eV, so beside a steep edge they take in its tail.", "The rest of the states lies in shells that aren't named, such as most elements' outer s, or in no orbital, as between the atoms. Most metals' empty p shells aren't projected on, so their neighbours' counts and shares take in part of that weight.", "These states are calculated without spin–orbit coupling, which would split Br 4p.", "The remaining notes are on the crystal's structure and ground state.", "r²SCAN+U can choose the wrong magnetic order, or give one to a crystal that really has none."], "caution": "The crystal's structure or ground state is in some doubt; see the notes after the results.", "structure": {"cell": {"a": 12.908, "b": 6.331, "c": 4.901, "beta": 91.59}, "sites": [["Ag", "2a", 0, 0, 0], ["Ag", "4f", 0.25, 0.25, 0.5], ["Mn", "2d", 0, 0.5, 0.5], ["Br", "4i", 0.1936, 0, 0.8842], ["F", "4i", 0.383, 0, 0.2886], ["F", "8j", 0.0588, 0.2932, 0.2951]], "relaxed_in": "r²SCAN+U (U = 1.7 eV on Mn)", "starting_structure": "a calculated one from the Alexandria database"}, "values": {"filled_shells": {"Ag 4d": {"electrons_per_atom": 9.8, "centre_eV": -2.24, "lower_mark_eV": -4.0, "upper_mark_eV": -1.0}, "Mn 3d": {"electrons_per_atom": 4.6, "centre_eV": -5.03, "lower_mark_eV": -6.5, "upper_mark_eV": -2.2}, "Br 4p": {"electrons_per_atom": 5.3, "centre_eV": -2.49, "lower_mark_eV": -4.7, "upper_mark_eV": -0.4}, "F 2p": {"electrons_per_atom": 5.6, "centre_eV": -3.85, "lower_mark_eV": -5.8, "upper_mark_eV": -2.1}}, "states_at_the_fermi_level_per_eV_per_atom": 0.46, "mean_states_per_eV_per_atom_in_ranges_from_the_fermi_level": {"−1.5 to 0 eV": 0.63, "−0.3 to 0 eV": 0.58, "0 to 0.3 eV": 0.26, "0 to 1.5 eV": 0.056}, "shares_at_the_fermi_level_percent": {"Ag 4d": 43, "Br 4p": 41, "F 2p": 8, "Mn 3d": 2, "the rest": 6}, "states_at_the_fermi_level_per_eV_per_atom_of_its_element": {"Ag 4d": 0.79, "Mn 3d": 0.1, "Br 4p": 1.14, "F 2p": 0.073}}, "ground_state": {"method": "r²SCAN+U", "program": "our DFT code", "energy_above_hull_meV_per_atom": 9, "magnetic_order": "ferromagnetic", "kind_of_order_is_decided_in_this_method": false}, "notes_on_the_results": {"notes": ["Within 1.5 eV of the Fermi level the density of states, per eV and atom and averaged over about 0.1 eV, is highest (1.69) at the lower end of that range. Within 1.5 eV of the Fermi level it is lowest (0.000) at +1.15 eV.", "The remaining notes are on the crystal's structure and ground state.", "The magnetic order is undecided, since the lowest states are too close to rank with confidence.", "The electrons with a U may settle in several states, and this is the lowest that a search found in this cell.", "The ground state's Fermi level lies about 0.5 eV below a gap of about 1.4 eV, with 1 hole between them for every 12 atoms.", "The crystal comes out as a metal with its U, which suits insulators: a U favours moments, and an order of charges or orbitals that would open a gap can be missed."]}, "run_times": {"this_property": ["Our DFT code, r²SCAN+U single point with density of states (12 atoms, 252 k-points, 2,016-point k-mesh for the density of states, spin-polarised): 2.7 min on 16 vCPUs (Intel Xeon)."]}}